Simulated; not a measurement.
{"material": "Pm-3m ScPt₃(111) on Fd-3m MgCu₂(111)", "family": "joints between two conductors", "design": {"substrate": "MgCu2", "film": "ScPt3", "fit": 1}, "method": "One abrupt interface between two stoichiometric slabs in vacuum, at 0 K, with the film strained to the substrate. Indices are on the axes of each space group's standard setting. Each crystal was relaxed beforehand in r²SCAN+rVV10 in VASP. The learned potential PET-MAD ranked its faces and endings, and with D3 chose the arrangement, and but for magnetic metals and some other magnets set the film's thinning and inner displacements and each slab's far face, which DFT holds as they are. r²SCAN+rVV10 in our DFT code (PAW, 480 eV, dipole correction) relaxed up to 6 Å on each side of the interface, and the same atoms of each slab alone, for up to three pairs of endings. The values are those of the pair with the highest work of separation less the cost of its two cuts, which is the potential's less what the bare slabs gain in DFT.", "check_against_measurements": {"summary": "The works were compared with published values for 30 pairs. The 6 pairs of solid elements, whose values rest on estimated surface energies, were 0.27 J/m² off (root mean square), but the 24 of a metal on a carbide, nitride or boride, mostly measured as liquid drops and then raised by 28% (the median by which the solid metals' calculated surface energies exceed their liquids' measured surface tensions), were 1.3 J/m² too high on average, and their differences hardly beat predicting none (1.15 against 1.26 J/m²). The work functions of 41 faces, nearly all of elements, were 0.31 eV off, and 0.11 eV too low on average. Works between other compounds, and the distance, are unchecked. About a fifth of the library was added after this comparison: most of its magnets, ordered alloys and semimetals, every crystal of over 24 atoms, and those with Pr, Nd or a noble gas.", "properties": {"work of separation": {"bar": "missed, with an error in a change of 1.18 J/m², against a bar of 0.45 and 1.44 for predicting no change", "least_change_taken_as_resolved": "1.45 J/m²"}, "contact potential": {"bar": "missed, with an error in a change of 0.41 eV, against a bar of 0.30 and 0.82 for predicting no change", "least_change_taken_as_resolved": "0.45 eV"}}}, "warnings": ["Nothing tests how far the two crystals would react in time, or whether this interface could be grown. Other faces, endings or oxygen contents can give very different values."], "substrate": {"formula": "MgCu2", "space_group": "Fd-3m", "lattice_lengths_A": [6.94, 6.94, 6.94], "face": "(111)", "cells_in_the_ending": 1, "outer_planes_before_relaxing": "Cu₃, Mg at 1.5 Å, Cu at 2.0 Å, Mg at 2.5 Å", "on_the_relaxed_bare_face": "each element's outermost atom lies at a depth of 0.0 Å for Cu and 1.3 Å for Mg", "bare_work_function_eV": 4.51}, "film": {"formula": "ScPt3", "space_group": "Pm-3m", "lattice_lengths_A": [3.973, 3.973, 3.973], "face": "(111)", "cells_in_the_ending": 1, "outer_planes_before_relaxing": "ScPt₃, ScPt₃ at 2.3 Å", "on_the_relaxed_bare_face": "each element's outermost atom lies at a depth of 0.0 Å for Sc and 0.0 Å for Pt", "note": "The lattice lengths are the unstrained crystal's, and the bare levels the strained film's.", "bare_work_function_eV": 4.91}, "fit": "3 cells of ScPt₃(111) on 4 of MgCu₂(111), with [11-2] along [10-1], in 83.4 Å² and 144 atoms; the film is strained by +0.8% and +0.8% in the plane and −0.4% along its normal", "values": {"work_of_separation_J_per_m2": 3.71, "shortest_distance_across_A": 2.57, "contact_potential_eV": 0.4}, "standard_errors": {"work_of_separation_J_per_m2": 0.07, "contact_potential_eV": 0.25, "shortest_distance_across_A": 0.01}, "definitions": {"work_of_separation_J_per_m2": "The energy to part the interface into two relaxed slabs, with the film still strained.", "shortest_distance_across_A": "The shortest distance between an atom of the substrate and one of the film.", "contact_potential_eV": "The film's work function less the substrate's, on the bare faces that join.", "standard_errors": "Rough allowances for tied endings, a field in a slab, charge in r²SCAN's bands or a semimetal's gap on the k-mesh. They aren't statistical, and leave out the method's own error."}, "search": ["the learned potential PET-MAD, with D3's dispersion, relaxed 30 placings of 3 pairs of endings, and has a work of separation of 3.84 J/m² for this one", "MgCu₂ ends, before relaxing and in one cell of its face, in Cu₃, Mg at 1.5 Å, Cu at 2.0 Å, Mg at 2.5 Å", "ScPt₃ ends, before relaxing and in one cell of its face, in ScPt₃, ScPt₃ at 2.3 Å"], "other_endings": ["in the same DFT with MgCu₂ ending in Mg, Cu at 0.5 Å, Mg at 1.0 Å, Cu₃ at 2.5 Å, which ranks 0.16 J/m² behind: contact potential +0.89 eV and work of separation 3.56 J/m², with a bare work function of 4.02 eV for MgCu₂ and Pt–Mg nearest across (its joined cell's furthest atom, of Mg, moved 0.37 Å)", "in the same DFT with MgCu₂ ending in Mg, Cu₃ at 1.5 Å, which ranks 1.33 J/m² behind: contact potential +1.63 eV and work of separation 2.47 J/m², with a bare work function of 3.28 eV for MgCu₂ and Pt–Mg nearest across (its joined cell's furthest atom, of Mg, moved 0.65 Å)", "another pair of endings ties with the first, in this ranking or in the potential's alone, so its values could have come first"], "bonding": "shortest distance across 2.57 Å (Pt–Cu, the film's atom first); contacts within 1.17 times their covalent radii and 0.7 Å of both atoms' shortest: Pt–Cu 43.2 per nm² at 2.57–2.97 Å, Sc–Cu 14.4 per nm² at 2.72–3.25 Å, Pt–Mg 3.6 per nm² at 2.84–2.89 Å, Sc–Mg 1.2 per nm² at 3.50 Å", "structure": {"cell_A": [[9.814, 0.0, 0.0], [-4.907, 8.499, 0.0], [0.0, 0.0, 38.4]], "symbols": "Mg Cu Mg Cu Cu Cu Mg Cu Mg Cu Cu Cu Mg Cu Mg Cu Cu Cu Mg Cu Mg Cu Cu Cu Mg Cu Mg Cu Cu Cu Mg Cu Mg Cu Cu Cu Mg Cu Mg Cu Cu Cu Mg Cu Mg Cu Cu Cu Mg Cu Mg Cu Cu Cu Mg Cu Mg Cu Cu Cu Mg Cu Mg Cu Cu Cu Mg Cu Mg Cu Cu Cu Sc Pt Pt Pt Sc Pt Pt Pt Sc Pt Pt Pt Sc Pt Pt Pt Sc Pt Pt Pt Sc Pt Pt Pt Sc Pt Pt Pt Sc Pt Pt Pt Sc Pt Pt Pt Sc Pt Pt Pt Sc Pt Pt Pt Sc Pt Pt Pt Sc Pt Pt Pt Sc Pt Pt Pt Sc Pt Pt Pt Sc Pt Pt Pt Sc Pt Pt Pt Sc Pt Pt Pt", "substrate_atoms": 72, "positions_from_the_learned_potential_A": [[4.9, 8.5, 7.3], [-0.0, 2.83, 7.72], [2.45, 1.42, 8.23], [-1.23, 3.54, 9.71], [1.22, 3.54, 9.71], [-0.0, 1.42, 9.71], [2.45, 1.42, 11.23], [4.91, 8.5, 11.7], [-0.0, 2.83, 12.18], [3.68, 0.71, 13.69], [1.22, 0.7, 13.68], [2.45, 2.84, 13.66], [-0.0, 2.82, 15.16], [2.44, 1.44, 15.63], [4.9, 8.49, 16.34], [1.22, 2.13, 17.61], [-1.21, 2.12, 17.59], [-2.48, 8.48, 17.59], [7.36, 4.25, 7.3], [-2.45, 7.08, 7.72], [-0.0, 5.67, 8.23], [-3.68, 7.79, 9.71], [-1.23, 7.79, 9.71], [-2.46, 5.67, 9.71], [-0.0, 5.67, 11.23], [7.36, 4.25, 11.7], [-2.45, 7.08, 12.18], [1.23, 4.96, 13.66], [-1.23, 4.96, 13.69], [-0.0, 7.09, 13.68], [-2.45, 7.08, 15.18], [0.02, 5.67, 15.63], [-2.45, 4.25, 16.33], [-1.23, 6.4, 17.59], [-3.66, 6.36, 17.59], [0.01, 4.23, 17.57], [-0.0, 8.5, 7.3], [4.91, 2.83, 7.72], [7.36, 1.42, 8.23], [3.68, 3.54, 9.71], [6.13, 3.54, 9.71], [4.91, 1.42, 9.71], [7.36, 1.42, 11.23], [-0.0, 8.5, 11.7], [4.91, 2.83, 12.18], [8.59, 0.7, 13.69], [6.13, 0.71, 13.68], [7.37, 2.84, 13.69], [4.91, 2.84, 15.16], [7.36, 1.42, 15.64], [4.9, 0.0, 16.34], [6.13, 2.15, 17.59], [3.68, 2.14, 17.57], [2.43, 8.49, 17.59], [2.45, 4.25, 7.3], [2.45, 7.08, 7.72], [4.91, 5.67, 8.23], [1.23, 7.79, 9.71], [3.68, 7.79, 9.71], [2.45, 5.67, 9.71], [4.91, 5.67, 11.23], [2.45, 4.25, 11.7], [2.45, 7.08, 12.18], [6.14, 4.96, 13.68], [3.68, 4.96, 13.66], [4.91, 7.08, 13.69], [2.45, 7.09, 15.16], [4.89, 5.64, 15.63], [2.45, 4.25, 16.22], [3.66, 6.37, 17.57], [1.24, 6.37, 17.62], [4.9, 4.24, 17.61], [4.09, 1.41, 31.1], [1.62, 5.69, 31.07], [1.62, 8.46, 31.07], [-0.78, 7.08, 31.07], [0.81, 7.08, 28.84], [3.27, 2.82, 28.81], [-1.64, 8.5, 28.81], [5.72, 1.41, 28.81], [7.36, 1.41, 26.55], [-0.0, 8.49, 26.55], [4.9, 2.83, 26.55], [2.45, 7.08, 26.55], [4.09, 1.41, 24.27], [1.63, 5.66, 24.27], [1.63, 8.49, 24.27], [-0.82, 7.08, 24.27], [0.8, 7.11, 21.93], [3.27, 2.84, 22.0], [3.29, 0.0, 22.01], [5.71, 1.4, 22.01], [7.36, 1.41, 19.91], [-0.01, 8.49, 19.3], [4.9, 2.8, 19.75], [2.48, 7.09, 19.75], [-0.82, 4.24, 31.1], [1.62, 0.02, 31.07], [1.62, 2.79, 31.07], [-0.78, 1.41, 31.07], [0.81, 1.41, 28.84], [-1.64, 5.66, 28.81], [8.18, 2.83, 28.81], [0.81, 4.24, 28.81], [2.45, 4.24, 26.55], [-0.0, 2.83, 26.55], [-0.0, 5.66, 26.55], [2.45, 1.41, 26.55], [-0.82, 4.24, 24.27], [-3.27, 8.49, 24.27], [1.63, 2.83, 24.27], [8.99, 1.41, 24.27], [0.8, 1.38, 21.94], [-1.64, 5.64, 22.01], [-1.64, 2.85, 22.01], [0.82, 4.24, 22.0], [2.45, 4.25, 19.67], [-0.02, 2.85, 19.75], [-0.02, 5.65, 19.75], [2.47, 1.4, 19.75], [4.09, 7.08, 31.1], [6.52, 2.86, 31.07], [6.52, 5.63, 31.07], [4.12, 4.24, 31.07], [5.72, 4.24, 28.84], [3.27, 8.49, 28.81], [3.27, 5.66, 28.81], [5.72, 7.08, 28.81], [-2.46, 7.08, 26.55], [4.9, 5.66, 26.55], [4.9, 8.49, 26.55], [7.36, 4.24, 26.55], [4.09, 7.08, 24.27], [6.54, 2.83, 24.27], [6.54, 5.66, 24.27], [4.09, 4.24, 24.27], [5.76, 4.24, 21.94], [3.29, 8.49, 22.01], [3.26, 5.65, 21.99], [5.7, 7.09, 22.01], [-2.46, 7.08, 19.92], [4.91, 5.68, 19.75], [4.91, 8.49, 19.29], [7.36, 4.25, 19.28]], "relaxed_positions_A": [[4.9, 8.5, 7.3], [-0.0, 2.83, 7.72], [2.45, 1.42, 8.23], [-1.23, 3.54, 9.71], [1.22, 3.54, 9.71], [-0.0, 1.42, 9.71], [2.45, 1.42, 11.23], [4.91, 8.5, 11.7], [0.0, 2.83, 12.18], [3.68, 0.7, 13.69], [1.23, 0.7, 13.69], [2.46, 2.83, 13.67], [0.0, 2.82, 15.18], [2.44, 1.44, 15.66], [4.9, 8.49, 16.38], [1.23, 2.14, 17.65], [-1.19, 2.1, 17.63], [-2.48, 8.49, 17.63], [7.36, 4.25, 7.3], [-2.45, 7.08, 7.72], [-0.0, 5.67, 8.23], [-3.68, 7.79, 9.71], [-1.23, 7.79, 9.71], [-2.46, 5.67, 9.71], [-0.0, 5.67, 11.23], [7.36, 4.25, 11.7], [-2.45, 7.08, 12.18], [1.23, 4.95, 13.67], [-1.23, 4.95, 13.7], [-0.0, 7.08, 13.69], [-2.45, 7.07, 15.2], [0.02, 5.66, 15.66], [-2.45, 4.24, 16.37], [-1.22, 6.39, 17.63], [-3.67, 6.36, 17.62], [0.01, 4.23, 17.62], [-0.0, 8.5, 7.3], [4.91, 2.83, 7.72], [7.36, 1.42, 8.23], [3.68, 3.54, 9.71], [6.13, 3.54, 9.71], [4.91, 1.42, 9.71], [7.36, 1.42, 11.23], [-0.0, 8.5, 11.7], [4.91, 2.83, 12.18], [8.6, 0.7, 13.69], [6.13, 0.71, 13.69], [7.37, 2.83, 13.7], [4.92, 2.83, 15.18], [7.37, 1.41, 15.67], [4.91, 0.0, 16.37], [6.13, 2.14, 17.62], [3.69, 2.14, 17.62], [2.44, 8.47, 17.62], [2.45, 4.25, 7.3], [2.45, 7.08, 7.72], [4.91, 5.67, 8.23], [1.23, 7.79, 9.71], [3.68, 7.79, 9.71], [2.45, 5.67, 9.71], [4.91, 5.67, 11.23], [2.45, 4.25, 11.7], [2.45, 7.08, 12.18], [6.14, 4.96, 13.69], [3.68, 4.95, 13.67], [4.91, 7.08, 13.7], [2.46, 7.08, 15.18], [4.89, 5.65, 15.66], [2.45, 4.25, 16.25], [3.66, 6.36, 17.62], [1.24, 6.37, 17.65], [4.91, 4.24, 17.66], [4.09, 1.41, 31.14], [1.62, 5.69, 31.12], [1.62, 8.46, 31.12], [-0.78, 7.08, 31.12], [0.82, 7.08, 28.89], [3.28, 2.82, 28.86], [-1.63, 8.5, 28.86], [5.72, 1.41, 28.86], [7.36, 1.41, 26.6], [0.0, 8.49, 26.6], [4.91, 2.83, 26.6], [2.46, 7.08, 26.6], [4.09, 1.41, 24.31], [1.64, 5.66, 24.31], [1.64, 8.49, 24.31], [-0.82, 7.08, 24.31], [0.8, 7.11, 22.0], [3.27, 2.84, 22.03], [3.3, 0.01, 22.05], [5.7, 1.41, 22.04], [7.36, 1.42, 19.94], [-0.01, 8.49, 19.21], [4.9, 2.81, 19.78], [2.46, 7.08, 19.79], [-0.81, 4.24, 31.14], [1.62, 0.02, 31.12], [1.62, 2.79, 31.12], [-0.78, 1.41, 31.12], [0.82, 1.41, 28.89], [-1.63, 5.66, 28.86], [8.18, 2.83, 28.86], [0.82, 4.24, 28.86], [2.46, 4.24, 26.6], [0.0, 2.83, 26.6], [0.0, 5.66, 26.6], [2.46, 1.41, 26.6], [-0.82, 4.24, 24.31], [-3.27, 8.49, 24.31], [1.64, 2.83, 24.31], [9.0, 1.41, 24.31], [0.8, 1.38, 22.0], [-1.63, 5.63, 22.05], [-1.63, 2.85, 22.04], [0.83, 4.24, 22.03], [2.46, 4.25, 19.75], [0.0, 2.84, 19.79], [-0.0, 5.65, 19.79], [2.47, 1.41, 19.8], [4.09, 7.08, 31.14], [6.53, 2.86, 31.12], [6.53, 5.63, 31.12], [4.13, 4.24, 31.12], [5.73, 4.24, 28.89], [3.28, 8.49, 28.86], [3.28, 5.66, 28.86], [5.72, 7.08, 28.86], [-2.45, 7.08, 26.6], [4.91, 5.66, 26.6], [4.91, 8.49, 26.6], [7.36, 4.24, 26.6], [4.09, 7.08, 24.31], [6.55, 2.83, 24.31], [6.55, 5.66, 24.31], [4.09, 4.24, 24.31], [5.76, 4.24, 22.0], [3.29, 8.48, 22.04], [3.27, 5.66, 22.03], [5.71, 7.09, 22.04], [-2.44, 7.08, 19.95], [4.92, 5.67, 19.8], [4.92, 8.47, 19.27], [7.37, 4.26, 19.21]], "largest_force_eV_per_A": 0.01}, "run_times": ["structure search with the learned potential PET-MAD and D3 (144 atoms): 166 s on 16 vCPUs (Intel Xeon).", "r²SCAN+rVV10 relaxation of a slab in our DFT code, 7 runs (72 to 144 atoms): 40 to 574 s each on 16 vCPUs (AMD EPYC, Intel Xeon).", "r²SCAN+rVV10 single point of a slab in our DFT code, 7 runs (72 to 144 atoms): 68 to 822 s each on 16 vCPUs (AMD EPYC, Intel Xeon)."]}